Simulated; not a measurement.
{"formula": "K3AsS3", "space_group": "P2_13", "property": "refractive index and optical absorption", "method": {"name": "r²SCAN+rVV10 by independent particles, moved to HSE06's gap, without excitons, local fields, phonons or spin–orbit coupling", "program": "dft", "known_error": "In our tests on 54 crystals with direct gaps over 1.2 eV, it missed the refractive index measured below the gap by 3% on average, while Abbe numbers were about a quarter too high, and absorption near the edge was often only half the measured."}, "notes": ["The onsets share the error of HSE06's gap. In our tests on 150 semiconductors to which it gave 1 to 4 eV, HSE06 missed the measured gap by 0.3 eV on average, and was up to about 1 eV too narrow in ionic ones.", "Coordinates of k are in the reciprocal axes of the conventional cell.", "The remaining notes are on the crystal's structure and ground state.", "The gap in r²SCAN+rVV10 is typically 20 to 30% too narrow, by our tests."], "structure": {"cell": {"a": 9.294}, "sites": [["K", "4a", 0.0742, 0.0742, 0.0742], ["K", "4a", 0.3116, 0.3116, 0.3116], ["K", "4a", 0.8148, 0.8148, 0.8148], ["As", "4a", 0.5248, 0.5248, 0.5248], ["S", "12b", 0.0064, 0.2073, 0.4029]], "relaxed_in": "r²SCAN+rVV10", "starting_structure": "a calculated one from the Materials Project"}, "values": {"refractive_index_at_long_wavelengths": 1.98, "electronic_permittivity": 3.9, "refractive_index_at_589_nm": 2.06, "abbe_number": 15, "onset_of_direct_absorption_at_1_per_μm_eV": 3.6, "onset_above_band_gap_eV": 0.02, "onset_of_direct_absorption_at_10_per_μm_eV": 3.63, "direct_absorption_at_589_nm_per_μm": 0, "efficiency_of_an_ideal_solar_cell_0.5_μm_thick_by_direct_absorption_percent": 0.9}, "ground_state": {"method": "r²SCAN+rVV10", "program": "dft", "energy_above_hull_meV_per_atom": 0, "magnetic_order": "none"}, "notes_on_the_results": {"notes": ["Every transition is moved up by 0.66 eV, which makes the least direct gap 3.60 eV, as in HSE06. That is also its band gap, to within 0.02 eV.", "The transition across r²SCAN+rVV10's least direct gap, at a point near k = (0.33, 0, 0), is weak: its Kane energy 2|p|²/m is 0.11 eV, as a mean over polarisations. Several states lie at each end, and the Kane energy is summed over those at one end. The first transition at that point whose mean Kane energy is 1 eV or more lies 0.90 eV higher. But absorption is strong just above that gap, so the transition across the least direct gap doesn't describe the edge.", "Up to 11 eV, the mean ε₂, smoothed, has 5 peaks, of which the lowest in energy and the most prominent are 1.2 at 3.7 eV, 4.6 at 4.5 eV, 6.9 at 7.1 eV and 7.2 at 7.9 eV."]}, "run_times": {"this_property": ["HSE06 single point with band energies (28 atoms, 3×3×3 k-mesh, bands at 4 k-points): 79 s on 32 vCPUs (AMD EPYC).", "r²SCAN+rVV10 single point with independent-particle optics (28 atoms, 3×3×3 k-mesh, 142 empty bands): 3.0 min on 16 vCPUs (AMD EPYC).", "r²SCAN+rVV10 single point with independent-particle optics (28 atoms, 3×3×3 k-mesh, 1 k-point for the optics, 60 empty bands): 67 s on 4 vCPUs (AMD EPYC).", "Together these used 95 vCPU-minutes."]}}